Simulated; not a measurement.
{"formula": "BaPt3Ge2", "space_group": "C2/m", "property": "Bader charges", "method": {"name": "r²SCAN, with Bader's analysis of the density", "program": "our DFT code", "known_error": "In our tests on over 100 crystals, our DFT code's and VASP's mean charges of an element differed by 0.01 e in the median, and by about 0.3 e at most, in perchlorates, where our DFT code's match a calculation with all the electrons."}, "notes": ["Sites are numbered by element in the order of the structure's list, and are given only where an element's atoms differ by 0.05 e or more.", "A Bader charge is not an oxidation state: in a salt it's usually smaller, and in an alloy it also counts how the atoms share the space.", "Our own script averages the atoms' charges, and gives any maximum of the density on a bond between two like atoms of a non-metal or metalloid to those atoms.", "Electrons between the atoms, as in an electride, count as an atom's unless the density has a maximum there.", "The values leave out spin–orbit coupling."], "structure": {"cell": {"a": 15.486, "b": 4.227, "c": 8.051, "beta": 112.78}, "sites": [["Ba", "4i", 0.1611, 0, 0.0773], ["Pt", "4i", 0.0292, 0, 0.3462], ["Pt", "4i", 0.3202, 0, 0.5757], ["Pt", "4i", 0.3964, 0, 0.3055], ["Ge", "4i", 0.172, 0, 0.6285], ["Ge", "4i", 0.4811, 0, 0.8215]], "relaxed_in": "r²SCAN", "starting_structure": "a calculated one from the Alexandria database"}, "values": {"mean_charges_e": {"Ba": 1.3, "Pt": -0.67, "Ge": 0.36}, "charges_of_unlike_sites_e": {"Pt1": -0.6, "Pt2": -0.62, "Pt3": -0.79, "Ge1": 0.49, "Ge2": 0.22}, "mean_basin_volumes_Å3": {"Ba": 25.3, "Pt": 21.4, "Ge": 16.0}}, "ground_state": {"method": "r²SCAN", "program": "our DFT code", "energy_above_hull_meV_per_atom": 72, "magnetic_order": "none"}, "run_times": {"this_property": ["Our DFT code, r²SCAN single point with Bader charges (12 atoms, 432 k-points): 40 s on 16 vCPUs (Intel Xeon)."]}}